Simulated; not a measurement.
{"series": "CH3CH(CH3)NCHCHNC(CH2)CH3* → CH3CH(CH3)NCHCHNC(CH)CH3* + H*, on the clean faces of conductors", "what_changes": "the face", "about": "These values are gathered from the members' own records, and the series may have further members that aren't given here. A pair of members is compared in the methods that have both. The methods disagree on it if two put it in opposite orders, each by more than any stated margin, and it's otherwise too close to tell if one is within that margin. Signs are counted likewise. A percentage is null where the mean size is within the margin. Agreement between methods doesn't show that they're right.", "quantities": [{"quantity": "the reaction's energy, in eV", "methods_and_checks": ["Plane-wave PAW DFT. rev-vdW-DF2 made the structures and vibrations, from starts that learned potentials proposed, and r²SCAN+rVV10, optB88-vdW and RPBE are single points on those structures. optB88-vdW is close kin to rev-vdW-DF2, so their agreement shows little, and RPBE has no dispersion, so it binds large fragments too weakly. A star marks what is adsorbed. Each fragment is alone in its cell on a clean face, where a film that grows is crowded and rough. Energies are electronic, with no zero-point energy unless they say so. Against 9 binding energies of H, O and small molecules on Ru, Rh and Ir, derived from measurements, the mean absolute error was 0.33 eV (29% of the mean size) in rev-vdW-DF2, 0.49 (43%) in r²SCAN+rVV10, 0.33 (29%) in optB88-vdW and 0.29 (25%) in RPBE. In rev-vdW-DF2, all of them were too strong. RPBE's error is mostly that of NH₃ and two alkanes, which it binds too weakly or not at all. In rev-vdW-DF2, 7 differences between them of over 0.2 eV (0.61 on average) were 25% off, and 100% had the right sign. So rev-vdW-DF2 missed our pass mark (0.2 eV and 25%, with differences under 50% off and 85% right in sign). Trends between faces are barely tested. No measured case had a halogen, a precursor or a large ligand, or was on Mo or a compound."], "members": [{"member": "CoAl(110)", "rev-vdW-DF2": -0.27, "r²SCAN+rVV10": -0.28, "optB88-vdW": -0.26, "RPBE": -0.26}, {"member": "NiAl(110)", "rev-vdW-DF2": 0.02, "r²SCAN+rVV10": -0.04, "optB88-vdW": 0.04, "RPBE": 0.05}], "agreement": {"margin": 0.05, "all methods but RPBE": {"on_each_member's_sign": {"agree": 1, "disagree": 0, "too_close_to_tell": 1}, "on_each_pair's_order": {"agree": 1, "disagree": 0}}, "all methods": {"on_each_member's_sign": {"agree": 1, "disagree": 0, "too_close_to_tell": 1}, "on_each_pair's_order": {"agree": 1, "disagree": 0}}, "r²SCAN+rVV10 against rev-vdW-DF2": {"on_each_member's_sign": {"agree": 1, "disagree": 0, "too_close_to_tell": 1}, "on_each_pair's_order": {"agree": 1, "disagree": 0}, "mean_difference": -0.035, "mean_absolute_difference_as_percent_of_the_mean_size": 24.1, "mean_absolute_difference_in_changes_between_members_as_percent_of_their_mean_size": 17.2}, "optB88-vdW against rev-vdW-DF2": {"on_each_member's_sign": {"agree": 1, "disagree": 0, "too_close_to_tell": 1}, "on_each_pair's_order": {"agree": 1, "disagree": 0}, "mean_difference": 0.015, "mean_absolute_difference_as_percent_of_the_mean_size": 10.3, "mean_absolute_difference_in_changes_between_members_as_percent_of_their_mean_size": 3.4}, "RPBE against rev-vdW-DF2": {"on_each_member's_sign": {"agree": 1, "disagree": 0, "too_close_to_tell": 1}, "on_each_pair's_order": {"agree": 1, "disagree": 0}, "mean_difference": 0.02, "mean_absolute_difference_as_percent_of_the_mean_size": 13.8, "mean_absolute_difference_in_changes_between_members_as_percent_of_their_mean_size": 6.9}}}, {"quantity": "the barrier, as the rise from the reactants to the highest of them, the top and the products, in eV", "methods_and_checks": ["Plane-wave PAW DFT. rev-vdW-DF2 made the structures and vibrations, from starts that learned potentials proposed, and r²SCAN+rVV10, optB88-vdW and RPBE are single points on those structures. optB88-vdW is close kin to rev-vdW-DF2, so their agreement shows little, and RPBE has no dispersion, so it binds large fragments too weakly. A star marks what is adsorbed. Each fragment is alone in its cell on a clean face, where a film that grows is crowded and rough. Energies are electronic, with no zero-point energy unless they say so. Against 15 barriers of small molecules on Ru, Rh, Ir and NiAl, derived from measurements (three are those of functionals that match molecular beams, one of them RPBE), the mean absolute error was 0.41 eV (46% of the mean size) in rev-vdW-DF2, 0.50 (55%) in r²SCAN+rVV10, 0.35 (39%) in optB88-vdW and 0.16 (18%) in RPBE. On average rev-vdW-DF2 put the 7 from the gas 0.56 eV (77%) too low, the 5 splittings on the surface 0.29 eV (31%) too low and the 3 recombinations 0.28 eV (22%) too high. In rev-vdW-DF2, 29 differences between them of over 0.2 eV (0.87 on average) were 58% off, and 86% had the right sign. So rev-vdW-DF2 missed our pass mark (0.2 eV and 25%, with differences under 50% off and 85% right in sign). RPBE met it. Trends between faces are barely tested. No measured case had a halogen, a precursor or a large ligand, or was on Mo or a silicide."], "members": [{"member": "CoAl(110)", "note": "The top had the program's warning on its electronic state: unconfirmed nonmagnetic state.", "rev-vdW-DF2": 0.25, "r²SCAN+rVV10": 0.25, "optB88-vdW": 0.28, "RPBE": 0.28}, {"member": "NiAl(110)", "rev-vdW-DF2": 0.55, "r²SCAN+rVV10": 0.55, "optB88-vdW": 0.59, "RPBE": 0.61}], "agreement": {"margin": 0.05, "all methods but RPBE": {"on_each_member's_sign": {"agree": 2, "disagree": 0}, "on_each_pair's_order": {"agree": 1, "disagree": 0}}, "all methods": {"on_each_member's_sign": {"agree": 2, "disagree": 0}, "on_each_pair's_order": {"agree": 1, "disagree": 0}}, "r²SCAN+rVV10 against rev-vdW-DF2": {"on_each_member's_sign": {"agree": 2, "disagree": 0}, "on_each_pair's_order": {"agree": 1, "disagree": 0}, "mean_difference": 0.0, "mean_absolute_difference_as_percent_of_the_mean_size": 0.0, "mean_absolute_difference_in_changes_between_members_as_percent_of_their_mean_size": 0.0}, "optB88-vdW against rev-vdW-DF2": {"on_each_member's_sign": {"agree": 2, "disagree": 0}, "on_each_pair's_order": {"agree": 1, "disagree": 0}, "mean_difference": 0.035, "mean_absolute_difference_as_percent_of_the_mean_size": 8.7, "mean_absolute_difference_in_changes_between_members_as_percent_of_their_mean_size": 3.3}, "RPBE against rev-vdW-DF2": {"on_each_member's_sign": {"agree": 2, "disagree": 0}, "on_each_pair's_order": {"agree": 1, "disagree": 0}, "mean_difference": 0.045, "mean_absolute_difference_as_percent_of_the_mean_size": 11.2, "mean_absolute_difference_in_changes_between_members_as_percent_of_their_mean_size": 10.0}}}]}